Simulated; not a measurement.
{"formula": "TiNb3Al4", "space_group": "Pmn2_1", "property": "Bader charges", "method": {"name": "r²SCAN, with Bader's analysis of the density", "program": "our DFT code", "known_error": "In our tests on over 100 crystals, our DFT code's and VASP's mean charges of an element differed by 0.01 e in the median, and by about 0.3 e at most, in perchlorates, where our DFT code's match a calculation with all the electrons."}, "notes": ["Sites are numbered by element in the order of the structure's list, and are given only where an element's atoms differ by 0.05 e or more.", "A Bader charge is not an oxidation state: in a salt it's usually smaller, and in an alloy it also counts how the atoms share the space.", "Our own script averages the atoms' charges, and gives any maximum of the density on a bond between two like atoms of a non-metal or metalloid to those atoms.", "Electrons between the atoms, as in an electride, count as an atom's unless the density has a maximum there."], "values": {"mean_charges_e": {"Ti": 0.9, "Nb": -0.1, "Al": -0.15}, "charges_of_unlike_sites_e": {"Al1": -0.38, "Al2": -0.24, "Al3": 0.0}, "mean_basin_volumes_Å3": {"Ti": 12.0, "Nb": 19.6, "Al": 15.4}}, "structure": {"cell": {"a": 9.044, "b": 5.756, "c": 5.095}, "sites": [["Ti", "2a", 0, 0.1145, 0], ["Nb", "2a", 0, 0.6286, 0.0965], ["Nb", "4b", 0.2177, 0.1202, 0.3874], ["Al", "2a", 0, 0.3969, 0.5784], ["Al", "2a", 0, 0.8419, 0.5922], ["Al", "4b", 0.2437, 0.3791, 0.892]], "relaxed_in": "r²SCAN", "starting_structure": "a calculated one from the Alexandria database"}, "ground_state": {"method": "r²SCAN", "program": "our DFT code", "energy_above_hull_meV_per_atom": 102, "magnetic_order": "none"}, "run_times": {"this_property": ["Our DFT code, r²SCAN single point with Bader charges (16 atoms, 336 k-points): 28 s on 16 vCPUs (AMD EPYC)."]}}